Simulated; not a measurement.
{"material": "amorphous SiO₂/largely crystalline HfO₂ with an oxide layer of 50% Cs and 50% Gd", "family": "dipole layers between amorphous silica and largely crystalline hafnia", "design": {"dopant": "Gd", "codopant": "Cs", "share": 50}, "added_cations_1e14_per_cm2": {"Cs": 3.63, "Gd": 3.63}, "method": "Learned potentials made this structure. NEP89 quenched the two films, and PET-MAD relaxed them, and then, with every mass set to 25 u, melted the middle of the stack at 5000 K, held it at 3200 K for 4.5 ps, cooled it to 1400 K in 9 ps and then to 100 K, and relaxed it. r²SCAN in VASP at 420 eV (PAW, Γ point, dipole correction) then relaxed it for up to 12 steps, towards 0.12 eV/Å. Atoms tagged 0 stayed where the potentials put them, and those tagged 2 moved as one body. A threshold shift is the vacuum step of a blank, which is the same stack with a layer of HfO₂, less this stack's. The learned potential is poor for open 4f shells, so it melted Y in place of Gd, and only the DFT relaxation tells the two apart. There Gd is trivalent, with its 4f electrons held in the core, so their levels are left out of the gap. Our DFT code has no PAW file of Eu, Gd or Yb with 4f in the core, so VASP calculated these cells. The undoped ones are our DFT code's.", "check_against_measurements": "This method missed its check: for six elements, differences between mean shifts were 0.32 V off, where 0.25 was allowed and predicting no change gives 0.44. That supports a large change's direction, and not its size. The other quantities are unchecked. No measured shift was compared for Cs. Measured with Gd alone, in other stacks: about −0.35 V from a cap of unknown dose, though +0.11 V without the gate's silicon overlayer (Caraveo-Frescas et al., Applied Physics Letters, 2012).", "limits": "There is no silicon channel, gate metal or fixed charge, and the layer was put at the interface by hand. The potentials have no explicit long-range electrostatics. PET-MAD's energies favour large dipoles more than r²SCAN's do, so it probably exaggerates differences between layers. The slab's free faces can set its gap. The melt's height is fixed by an assumed volume for each oxide, which the added thickness mostly repeats.", "note": "This is one small glass. Its step scatters from glass to glass by 0.6 to 1.2 V, depending on the layer, so only the mean of many is a prediction. A state's shares are of its weight inside VASP's PAW spheres, and another division would give other shares.", "zero_of_the_shifts": "The blank only adds HfO₂ to HfO₂, which should shift nothing, yet its vacuum step lies 0.26 ± 0.05 V from that of the stack with no layer, for an unknown cause. So the zero of these shifts is unsure by about that much, and those from the blank were mostly more negative than the measured ones.", "threshold_shift_of_all_cells_V": {"mean": -1.103, "standard_error": 0.09, "cells": 126, "mean_from_the_stack_with_no_layer": -0.842}, "r2SCAN": {"vacuum_step_hafnia_less_silica_eV": -1.122, "slab_gap_eV": 3.123, "highest_filled_state_shares": {"O": 0.95, "Si": 0.01, "Hf": 0.0, "Cs": 0.04, "Gd": 0.0}, "lowest_empty_state_shares": {"O": 0.16, "Si": 0.0, "Hf": 0.84, "Cs": 0.0, "Gd": 0.01}, "threshold_shift_V": -0.173, "largest_force_left_eV_per_angstrom": 0.126, "dopants": {"Cs": {"effective_coordination_number": 7.15, "oxygen_bond_angstrom": 3.206, "share_of_its_oxygens_on_Si": 0.81, "share_of_its_oxygens_on_Hf": 0.27}, "Gd": {"effective_coordination_number": 5.4, "oxygen_bond_angstrom": 2.272, "share_of_its_oxygens_on_Si": 0.27, "share_of_its_oxygens_on_Hf": 0.82}}, "Si_O_Si_bridges": 42, "oxygens_on_one_Si": 12, "O_O_bonds": 0}, "structure_from_the_learned_potentials": {"cell_angstrom": [10.5, 10.5, 30.0], "elements": "O O Si O O O O Si O O O Si O O O Si O Si Si O O O O O O O Si O Si Si O O O Si O O Si O Si O Si O O O O Si O O Si O Si O O O O Si O O Si O O Si Si O O Si Si O Si Si O O O O Hf O O O O O O O O O Hf Hf O Hf Hf O O Hf O Hf O O O Hf O Hf Hf O O O O O O Hf Hf O O O Hf Hf O O Hf O Hf O O Hf O O O Hf O O O O Hf Hf O Hf O O O Hf O O O O Hf Hf O Cs Gd O Gd O O Cs Gd O O Gd Cs Cs O O", "tags": "1000100110000110010010110010011010101111100110011111001110000100111100112212111222122212111221121121212122212211121212112222122111122211211121211111111111111111", "positions_angstrom": [[6.412, 9.371, 9.923], [10.329, 9.98, 5.601], [3.38, 1.358, 6.304], [6.757, 5.049, 8.498], [0.827, 9.621, 10.063], [6.169, 8.656, 5.801], [4.841, 9.188, 7.983], [3.221, 0.418, 13.187], [9.442, 6.433, 19.815], [3.032, 5.545, 5.376], [8.821, 7.913, 5.677], [7.364, 7.682, 6.344], [7.902, 3.769, 6.529], [7.689, 7.36, 10.74], [4.567, 0.75, 10.027], [0.332, 0.782, 6.419], [10.494, 8.426, 7.709], [4.739, 1.999, 8.913], [10.331, 9.633, 8.798], [9.469, 2.91, 8.525], [9.137, 4.607, 10.6], [4.723, 3.605, 9.125], [5.279, 5.732, 10.662], [6.067, 1.166, 8.262], [10.488, 4.592, 6.821], [1.016, 7.548, 5.41], [10.185, 3.653, 9.826], [3.54, 8.05, 6.038], [9.413, 3.357, 6.964], [4.682, 8.18, 13.798], [8.677, 2.84, 12.484], [0.295, 0.471, 8.023], [0.294, 2.684, 10.983], [10.304, 8.426, 6.079], [3.887, 9.401, 13.083], [1.853, 0.997, 5.984], [0.797, 10.0, 11.658], [5.624, 7.424, 12.657], [1.211, 1.658, 15.14], [6.091, 4.989, 16.426], [10.161, 2.094, 12.389], [9.912, 2.078, 6.097], [6.963, 6.157, 6.04], [6.776, 3.497, 10.702], [0.879, 4.635, 9.303], [3.625, 4.202, 6.142], [1.872, 6.428, 7.541], [4.346, 1.502, 13.22], [7.63, 8.379, 9.481], [2.123, 0.38, 11.956], [5.868, 4.585, 9.801], [10.021, 0.492, 12.084], [3.558, 1.579, 7.911], [3.666, 2.724, 5.452], [7.428, 5.294, 12.493], [5.484, 10.302, 9.014], [2.282, 0.583, 14.553], [4.324, 0.111, 5.837], [2.386, 6.914, 6.058], [5.187, 4.408, 6.509], [7.48, 7.823, 7.944], [7.136, 6.91, 12.25], [4.714, 9.126, 6.382], [2.556, 3.998, 7.365], [0.705, 8.605, 12.409], [7.989, 4.061, 11.615], [7.662, 4.654, 16.613], [0.45, 2.317, 13.789], [6.7, 4.818, 6.886], [1.29, 4.928, 7.777], [5.649, 8.735, 14.951], [8.861, 9.44, 9.432], [6.25, 5.655, 24.56], [1.0, 8.409, 22.799], [2.314, 7.216, 15.959], [0.991, 5.681, 22.608], [8.085, 7.587, 13.379], [4.094, 7.004, 19.474], [4.44, 4.455, 18.727], [4.504, 8.411, 22.788], [4.502, 0.436, 22.603], [6.25, 0.405, 24.555], [1.022, 7.618, 17.76], [2.747, 5.656, 24.554], [9.752, 9.529, 23.097], [7.998, 1.692, 24.192], [8.273, 3.147, 16.469], [7.998, 6.941, 24.19], [1.29, 0.65, 20.182], [0.078, 0.951, 16.139], [2.698, 4.575, 20.939], [4.5, 1.694, 24.186], [4.498, 3.159, 22.797], [4.753, 6.177, 17.592], [5.891, 3.694, 20.981], [9.749, 8.094, 24.624], [3.556, 7.152, 14.348], [8.147, 0.372, 20.062], [6.247, 8.096, 24.611], [4.564, 5.4, 20.491], [4.499, 6.946, 24.181], [6.373, 7.472, 17.664], [6.247, 2.846, 24.621], [3.129, 1.873, 19.838], [0.995, 3.157, 22.796], [9.747, 5.652, 24.56], [8.006, 8.406, 22.799], [10.409, 9.398, 16.95], [9.745, 4.276, 23.09], [9.746, 2.844, 24.617], [7.401, 9.041, 20.176], [8.936, 0.139, 18.108], [0.718, 5.551, 20.45], [2.746, 4.277, 23.09], [0.646, 2.145, 18.82], [2.753, 8.095, 24.611], [10.074, 6.145, 17.389], [9.753, 0.403, 24.569], [9.485, 2.011, 17.691], [6.51, 6.068, 20.146], [2.747, 2.845, 24.617], [2.752, 9.528, 23.086], [8.005, 0.43, 22.612], [4.501, 5.681, 22.604], [9.954, 10.41, 20.787], [0.998, 1.692, 24.189], [2.754, 0.404, 24.553], [3.592, 8.035, 17.292], [1.568, 7.288, 20.431], [6.12, 0.879, 20.169], [4.749, 1.91, 20.918], [6.25, 4.277, 23.091], [7.996, 3.152, 22.797], [0.996, 6.943, 24.188], [8.349, 2.324, 19.346], [9.9, 4.147, 21.083], [7.997, 5.68, 22.608], [2.498, 8.353, 19.169], [2.678, 9.742, 20.797], [1.364, 10.027, 18.528], [0.995, 0.434, 22.608], [0.802, 4.916, 18.484], [6.256, 9.528, 23.086], [7.699, 7.396, 19.219], [8.526, 5.793, 15.797], [4.606, 0.364, 16.7], [7.984, 4.345, 20.199], [1.171, 8.841, 15.474], [10.2, 7.807, 14.071], [3.117, 5.456, 16.682], [0.534, 6.244, 15.576], [4.38, 4.271, 13.73], [7.432, 7.802, 15.737], [9.093, 9.125, 15.39], [1.964, 2.724, 16.083], [2.43, 3.543, 18.042], [3.076, 7.426, 10.504], [6.88, 0.274, 12.655], [8.238, 5.09, 18.11], [8.995, 7.889, 17.596]]}, "structure_after_r2SCAN": {"cell_angstrom": [10.5, 10.5, 30.0], "elements": "O O Si O O O O Si O O O Si O O O Si O Si Si O O O O O O O Si O Si Si O O O Si O O Si O Si O Si O O O O Si O O Si O Si O O O O Si O O Si O O Si Si O O Si Si O Si Si O O O O Hf O O O O O O O O O Hf Hf O Hf Hf O O Hf O Hf O O O Hf O Hf Hf O O O O O O Hf Hf O O O Hf Hf O O Hf O Hf O O Hf O O O Hf O O O O Hf Hf O Hf O O O Hf O O O O Hf Hf O Cs Gd O Gd O O Cs Gd O O Gd Cs Cs O O", "tags": "1000100110000110010010110010011010101111100110011111001110000100111100112212111222122212111221121121212122212211121212112222122111122211211121211111111111111111", "positions_angstrom": [[6.415, 9.361, 9.922], [10.329, 9.98, 5.601], [3.38, 1.358, 6.304], [6.757, 5.049, 8.498], [0.853, 9.591, 10.028], [6.169, 8.656, 5.801], [4.841, 9.188, 7.983], [3.327, 0.498, 13.017], [9.547, 6.434, 19.696], [3.032, 5.545, 5.376], [8.821, 7.913, 5.677], [7.364, 7.682, 6.344], [7.902, 3.769, 6.529], [7.727, 7.313, 10.658], [4.557, 0.74, 10.028], [0.332, 0.782, 6.419], [10.494, 8.426, 7.709], [4.731, 1.997, 8.923], [10.331, 9.633, 8.798], [9.469, 2.91, 8.525], [9.155, 4.621, 10.582], [4.723, 3.605, 9.125], [5.285, 5.718, 10.657], [6.064, 1.167, 8.274], [10.488, 4.592, 6.821], [1.016, 7.548, 5.41], [10.198, 3.658, 9.812], [3.54, 8.05, 6.038], [9.413, 3.357, 6.964], [4.769, 8.296, 13.658], [8.739, 2.846, 12.453], [0.295, 0.471, 8.023], [0.344, 2.703, 10.951], [10.304, 8.426, 6.079], [4.044, 9.51, 12.859], [1.853, 0.997, 5.984], [0.894, 10.033, 11.603], [5.699, 7.456, 12.57], [1.35, 1.648, 15.028], [6.24, 5.037, 16.243], [10.225, 2.099, 12.349], [9.912, 2.078, 6.097], [6.963, 6.157, 6.04], [6.8, 3.493, 10.694], [0.887, 4.647, 9.299], [3.625, 4.202, 6.142], [1.872, 6.428, 7.541], [4.398, 1.64, 13.041], [7.64, 8.387, 9.463], [2.2, 0.46, 11.814], [5.88, 4.572, 9.8], [10.099, 0.493, 12.04], [3.558, 1.579, 7.911], [3.666, 2.724, 5.452], [7.463, 5.307, 12.465], [5.483, 10.297, 9.026], [2.394, 0.57, 14.397], [4.324, 0.111, 5.837], [2.386, 6.914, 6.058], [5.187, 4.408, 6.509], [7.48, 7.823, 7.944], [7.196, 6.921, 12.181], [4.714, 9.126, 6.382], [2.556, 3.998, 7.365], [0.903, 8.643, 12.369], [8.019, 4.062, 11.601], [7.814, 4.695, 16.419], [0.549, 2.336, 13.721], [6.7, 4.818, 6.886], [1.29, 4.928, 7.777], [5.738, 8.877, 14.797], [8.854, 9.468, 9.417], [6.346, 5.589, 24.344], [1.096, 8.343, 22.583], [2.446, 7.26, 15.847], [1.087, 5.616, 22.392], [8.165, 7.637, 13.254], [4.189, 6.967, 19.3], [4.6, 4.451, 18.527], [4.599, 8.345, 22.572], [4.598, 0.37, 22.387], [6.346, 0.339, 24.339], [1.151, 7.588, 17.619], [2.843, 5.591, 24.338], [9.848, 9.463, 22.881], [8.094, 1.626, 23.976], [8.427, 3.183, 16.304], [8.094, 6.875, 23.974], [1.373, 0.608, 20.01], [0.226, 0.957, 16.036], [2.806, 4.503, 20.719], [4.596, 1.628, 23.97], [4.594, 3.094, 22.581], [4.897, 6.193, 17.44], [5.972, 3.668, 20.793], [9.845, 8.028, 24.408], [3.621, 7.301, 14.21], [8.25, 0.35, 19.882], [6.343, 8.03, 24.396], [4.664, 5.363, 20.296], [4.595, 6.88, 23.965], [6.485, 7.501, 17.52], [6.343, 2.78, 24.405], [3.248, 1.804, 19.624], [1.091, 3.091, 22.581], [9.842, 5.586, 24.344], [8.101, 8.34, 22.583], [10.516, 9.4, 16.822], [9.841, 4.21, 22.874], [9.842, 2.778, 24.401], [7.487, 9.038, 19.983], [9.03, 0.137, 17.936], [0.799, 5.534, 20.265], [2.842, 4.211, 22.874], [0.735, 2.105, 18.687], [2.849, 8.03, 24.395], [10.214, 6.15, 17.207], [9.849, 0.338, 24.353], [9.592, 2.007, 17.547], [6.59, 6.082, 19.947], [2.843, 2.779, 24.401], [2.848, 9.463, 22.87], [8.101, 0.364, 22.396], [4.596, 5.615, 22.388], [10.046, 10.346, 20.591], [1.094, 1.627, 23.973], [2.85, 0.339, 24.338], [3.72, 8.081, 17.158], [1.72, 7.226, 20.26], [6.235, 0.886, 20.002], [4.832, 1.865, 20.734], [6.345, 4.212, 22.875], [8.092, 3.087, 22.581], [1.092, 6.877, 23.972], [8.446, 2.294, 19.165], [10.018, 4.096, 20.882], [8.093, 5.614, 22.392], [2.615, 8.325, 19.014], [2.777, 9.709, 20.622], [1.455, 9.988, 18.379], [1.091, 0.368, 22.392], [0.881, 4.889, 18.303], [6.352, 9.463, 22.87], [7.816, 7.384, 19.05], [8.681, 5.833, 15.607], [4.689, 0.412, 16.639], [8.072, 4.33, 20.014], [1.265, 8.848, 15.368], [10.31, 7.766, 13.949], [3.28, 5.508, 16.506], [0.7, 6.234, 15.435], [4.364, 4.374, 13.602], [7.524, 7.865, 15.585], [9.213, 9.174, 15.251], [2.156, 2.699, 15.941], [2.557, 3.522, 17.923], [3.153, 7.483, 10.454], [6.944, 0.383, 12.626], [8.364, 5.148, 17.925], [9.13, 7.888, 17.451]]}, "run_times": ["melt and quench of 2 cells with the learned potential PET-MAD, 64 runs (160 atoms): 2,176 to 5,678 s each on 4 vCPUs (AMD EPYC, Intel Xeon).", "r²SCAN relaxation in VASP, 126 runs (160 atoms): 1,190 to 7,216 s each on 16 vCPUs (AMD EPYC, Intel Xeon).", "HSE06 single point in VASP, 4 runs (160 atoms): 1,273 to 1,780 s each on 16 vCPUs (AMD EPYC, Intel Xeon)."]}